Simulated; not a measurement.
{"material": "amorphous As₂₀Se₄₇.₂S₃₂.₈", "family": "chalcogenide glasses", "design": {"Ge": 0, "As": 20, "Sb": 0, "Si": 0, "Ga": 0, "chalcogens": {"Se": 59, "S": 41}}, "nominal_atomic_percent": {"As": 20, "Se": 47.2, "S": 32.8}, "method": "A learned potential (a NEP fitted to r²SCAN-D3) cooled 16 melts of about 400 atoms from 1400 K at 0.5 K/ps in LAMMPS. The melts were cooled under 0.1 GPa, which was then released. The densities and neighbours are the potential's, at 300 K, over the 16 that stayed amorphous. The mean coordination counts an atom's neighbours, which lie within 1.18 times the sum of the covalent radii. The neighbours are counted in the same way. The rest are means over small cells, which the potential quenched faster. r²SCAN-D3 in the DFT code relaxed the atoms without spin, in a cell whose volume the potential had set, and HSE06 was run on the result. A gap lies between a cell's highest filled and lowest empty levels at Γ. The gap without tail states leaves about four orbitals per hundred atoms out of each band. The formation energy is from the elements' crystals, with no correction. The quench is many orders of magnitude faster than any real melt's, and the glass has no hydrogen or pores, so a deposited film may be denser or lighter. This composition may crystallise or unmix when it is really melted. In tests r²SCAN-D3 lowered the potential's resting cells by 20 to 75 meV/atom, so the potential's structures are approximate.", "check_against_measurements": {"summary": "This method's density was compared with 44 bulk chalcogenide glasses. It was 5% low on average and 12% low at worst, and a change between any two was off by 4.4% (root mean square). Between like glasses of one series it did no better than keeping the volume of an atom constant. The error follows the composition, for a reason that is unchecked. Ge–As–Se glasses with at most 25% Ge and at least 60% Se were 6 to 10% too light and GeS₂ 12%, while selenides with 33 to 40% Ge were within 2%, glasses with Ga within about 3%, and tellurides 0 to 5% too light. The number density is the same quantity over the known mean mass, so it has the same errors. No deposited film was compared, and nor was any gap, formation energy or coordination number.", "properties": {"density": {"bar": "met", "least_change_taken_as_resolved": "13%"}, "number density": {"bar": "met", "least_change_taken_as_resolved": "13%"}}}, "density_g_per_cm3": {"mean": 3.485, "standard_error": 0.006}, "atoms_per_nm3": {"mean": 33.43, "standard_error": 0.056}, "mean_coordination": {"mean": 2.203, "standard_error": 0.001}, "formation_energy_ev_per_atom": {"mean": 0.034, "standard_error": 0.006}, "r2scan_gap_ev": {"mean": 1.285, "standard_error": 0.153}, "r2scan_gap_without_tail_states_ev": {"mean": 1.791, "standard_error": 0.067}, "hse06_gap_ev": {"mean": 1.834, "standard_error": 0.198}, "hse06_gap_without_tail_states_ev": {"mean": 2.41, "standard_error": 0.074}, "each_glass_density_g_per_cm3": [3.525, 3.441, 3.494, 3.487, 3.451, 3.471, 3.476, 3.522, 3.458, 3.494, 3.495, 3.494, 3.472, 3.49, 3.47, 3.516], "neighbours": {"As": {"As": {"number": 0.006, "distance_angstrom": 2.537}, "S": {"number": 1.38, "distance_angstrom": 2.291}, "Se": {"number": 1.623, "distance_angstrom": 2.438}}, "S": {"As": {"number": 0.842, "distance_angstrom": 2.291}, "S": {"number": 0.406, "distance_angstrom": 2.048}, "Se": {"number": 0.75, "distance_angstrom": 2.23}}, "Se": {"As": {"number": 0.688, "distance_angstrom": 2.438}, "S": {"number": 0.521, "distance_angstrom": 2.23}, "Se": {"number": 0.796, "distance_angstrom": 2.371}}}, "small_cells": {"asked": 6, "relaxed": 6, "with_hse06": 6, "whose_relaxation_ended_early": 0, "with_crystalline_order": 0}, "run_times": ["a learned potential's quench at 0.5 K/ps in LAMMPS, 4 melts to a run, 4 runs (399 to 400 atoms): 5,778 to 5,901 s each on 4 vCPUs (AMD EPYC).", "a learned potential's quench of 6 small cells in LAMMPS (80 atoms): 535 s on 4 vCPUs (AMD EPYC).", "r²SCAN-D3 relaxation, 6 runs (79 to 81 atoms): 294 to 717 s each on 16 vCPUs (AMD EPYC, Intel Xeon).", "r²SCAN-D3 single point, 6 runs (79 to 81 atoms): 12 to 19 s each on 16 vCPUs (AMD EPYC).", "HSE06 single point, 6 runs (79 to 81 atoms): 31 to 37 s each on 16 vCPUs (AMD EPYC, Intel Xeon)."]}